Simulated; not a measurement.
{"formula": "Pb2CdO2I2", "space_group": "C2/m", "property": "refractive index and optical absorption", "method": {"name": "r²SCAN with spin–orbit coupling, by independent particles, with the shift that would give HSE06's gap without the coupling, and without excitons, local fields or phonons", "program": "dft", "known_error": "In our tests it missed 15 measured gaps of compounds of Tl, Pb or Bi by 0.4 eV on average, mostly too low, and eight refractive indices were 4% too high."}, "notes": ["Each transition is smeared by 0.1 eV, which limits how well an onset is placed.", "Local fields would lower the index and the absorption most for light polarised perpendicular to its layers. In our tests on four layered semiconductors, that index less the one within the layers was 0.2 to 0.6 too high, so a large birefringence may be half the real one, and a small one many times too small or of the wrong sign.", "In our tests on five halides of Tl or Pb, HSE06's gap with the coupling was 0.4 to 1.0 eV narrower than the measured one.", "The remaining notes are on the crystal's structure and ground state.", "The gap in r²SCAN+rVV10 is typically 20 to 30% too narrow, by our tests.", "With spin–orbit coupling a gap in r²SCAN+rVV10 is usually too narrow, so it needn't be nearer the real one than the gap without."], "values": {"refractive_index_at_long_wavelengths": 2.43, "electronic_permittivity": 5.92, "refractive_index_at_589_nm": 2.6, "refractive_index_at_589_nm_by_polarisation": {"at 43° from c": 2.48, "along b": 2.61, "at 11° from a": 2.72}, "birefringence_at_long_wavelengths": 0.168, "birefringence_at_589_nm": 0.235, "abbe_number": 10, "onset_of_direct_absorption_at_1_per_μm_eV": 3.01, "onset_above_band_gap_eV": 0.24, "onset_of_direct_absorption_at_10_per_μm_eV": 3.45, "direct_absorption_at_589_nm_per_μm": 0, "efficiency_of_an_ideal_solar_cell_0.5_μm_thick_by_direct_absorption_percent": 4.2}, "structure": {"cell": {"a": 12.535, "b": 4.02, "c": 8.35, "beta": 122.32}, "sites": [["Pb", "4i", 0.1941, 0, 0.7881], ["Cd", "2a", 0, 0, 0], ["O", "4i", 0.1915, 0, 0.0605], ["I", "4i", 0.4289, 0, 0.6808]], "relaxed_in": "r²SCAN+rVV10", "starting_structure": "a calculated one, made by putting other elements into a structure from the Materials Project or the Crystallography Open Database and relaxing it with the learned potential PET-OMat"}, "ground_state": {"method": "r²SCAN+rVV10", "program": "dft", "energy_above_hull_meV_per_atom": 0, "magnetic_order": "none"}, "notes_on_the_results": {"notes": ["Every transition is moved up by 0.46 eV, which without the coupling would make the least direct gap 3.23 eV, as in HSE06. The coupling narrows r²SCAN's least direct gap by 0.28 eV, to 2.49 eV, which the shift makes 2.95 eV. It narrows r²SCAN's band gap by 0.25 eV, and the same change turns the 3.03 eV in HSE06 into 2.78 eV.", "Some polarisation reaches 1 per μm at 2.95 eV, and at 3.21 eV all of them do, a spread of 0.26 eV. The first polarisation lies at 20° from a and the last at 21° from c, 82° apart.", "Up to 10 eV, the mean ε₂, smoothed by 0.1 eV, has peaks of 7.8 at 4.8 eV and 7.5 at 7.1 eV.", "Sunlight (AM1.5G) offers 3.3 mA/cm² above the band gap of 2.78 eV, of which a film 500 nm thick on a mirror, with no reflection at its front, absorbs 1.8 by direct transitions. With only the radiative loss of a perfect absorber with that gap, a film's efficiency would be 4.2%.", "Without the coupling, by the same functional and shift, absorption would reach 1 per μm at 3.29 eV, which is 0.26 eV above its band gap of 3.03 eV; the spread between polarisations would be 0.29 eV; the index at 589 nm would be 2.53; the Abbe number would be 13.1; a film's efficiency would be 2.1%."]}, "run_times": {"this_property": ["r²SCAN single point, 2 runs (7 atoms): 14 s (216 k-points) and 15 s (60 k-points) on 4 vCPUs (Intel Xeon).", "r²SCAN single point with band energies, 3 runs (7 atoms, 60 k-points): from 8 s (bands at 32 k-points) to 11 s (bands at 33 k-points) on 4 vCPUs, summing to 29 s.", "HSE06 single point with band energies (7 atoms, 72 k-points, bands at 5 k-points): 23 s on 16 vCPUs (AMD EPYC).", "r²SCAN+SOC single point with band energies (7 atoms, 60 k-points, with a search for the band edges over many further k-points): 10 s on 16 vCPUs (AMD EPYC).", "r²SCAN+SOC single point with independent-particle optics (7 atoms, 108 k-points, 2,916-point k-mesh for the optics, 160 bands): 5.0 min on 16 vCPUs (AMD EPYC).", "r²SCAN single point with independent-particle optics (7 atoms, 108 k-points, 2,916-point k-mesh for the optics, 80 bands): 41 s on 16 vCPUs (AMD EPYC).", "r²SCAN single point with independent-particle optics (7 atoms, 108 k-points, 80 bands, k·p interpolation between the k-points): 33 s on 4 vCPUs (AMD EPYC).", "Together these used 1.8 vCPU-hours."]}}